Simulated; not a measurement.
{"series": "NH₃ splitting across the bonds of amorphous TiSi₂O₆", "what_changes": "the bond", "about": "These values are gathered from the members' own records, and the series may have further members that aren't given here. A pair of members is compared in the methods that have both. The methods disagree on it if two put it in opposite orders, each by more than any stated margin, and it's otherwise too close to tell if one is within that margin. Signs are counted likewise. A percentage is null where the mean size is within the margin. Agreement between methods doesn't show that they're right.", "quantities": [{"quantity": "the lowest top over the free gas, in eV", "methods_and_checks": ["Plane-wave PAW DFT in VASP 6.6.1, at Γ, in periodic amorphous cells with no surface, which a learned potential quenched or annealed and DFT relaxed. The learned potential PET-MAD searched the bonds, and r²SCAN+rVV10 repeated a few. The other methods are single points at its structures. A molecule H–Y splits across a bond M–X, to give M–Y and X–H. It reacts, with no second one to help it, and energies have no zero-point term. A top is a path's highest saddle, and its barrier counts from the lowest minimum found before it, inside the film. A lowest value is among the few bonds that DFT repeated, and a typical one is a mean over about three near the potential's median. Energies over the free gas include the strain of making room in a cell of fixed volume, which a surface would spare, and which can outweigh the bonds' own energies in a dense film or for a large molecule. At a metal, Y usually ends among several cations, of which M is only one and needn't be the nearest, so a film's different bonds can give much the same products. In a silicate X may have no second Si, so that the reaction there cuts no bridge between two Si. These reactions missed our thin check against measurements: the lowest energies of reaction were about 1.1 eV (530%) too low, the measured ones lay between our lowest and typical ones, and one of three orders was wrong. In small molecules all four functionals put such tops about 0.2 eV (15%) under CCSD(T)'s, so their agreement doesn't bound the error. A typical value is also unsure by about 0.2 eV (11 to 27%), from the choice of bonds. In films with a metal, a harder search moved values by up to 0.4 eV (about half their size), and a large molecule's typical ones by far more."], "members": [{"member": "Si–O", "r²SCAN+rVV10": -0.18, "r²SCAN": 0.06, "rev-vdW-DF2": -0.13, "PBE0-D3(BJ)": -0.18}, {"member": "Ti–O", "note": "The path's own end is only 0.04 eV under its top, so the way on to the products' lowest form may pass higher.", "r²SCAN+rVV10": 0.04, "r²SCAN": 0.28, "rev-vdW-DF2": 0.1, "PBE0-D3(BJ)": 0.13}], "agreement": {"margin": 0.1, "all methods": {"on_each_member's_sign": {"agree": 0, "disagree": 0, "too_close_to_tell": 2}, "on_each_pair's_order": {"agree": 1, "disagree": 0}}, "r²SCAN against r²SCAN+rVV10": {"on_each_member's_sign": {"agree": 0, "disagree": 0, "too_close_to_tell": 2}, "on_each_pair's_order": {"agree": 1, "disagree": 0}, "mean_difference": 0.24, "mean_absolute_difference_as_percent_of_the_mean_size": 218.2, "mean_absolute_difference_in_changes_between_members_as_percent_of_their_mean_size": 0.0}, "rev-vdW-DF2 against r²SCAN+rVV10": {"on_each_member's_sign": {"agree": 1, "disagree": 0, "too_close_to_tell": 1}, "on_each_pair's_order": {"agree": 1, "disagree": 0}, "mean_difference": 0.055, "mean_absolute_difference_as_percent_of_the_mean_size": 50.0, "mean_absolute_difference_in_changes_between_members_as_percent_of_their_mean_size": 4.5}, "PBE0-D3(BJ) against r²SCAN+rVV10": {"on_each_member's_sign": {"agree": 1, "disagree": 0, "too_close_to_tell": 1}, "on_each_pair's_order": {"agree": 1, "disagree": 0}, "mean_difference": 0.045, "mean_absolute_difference_as_percent_of_the_mean_size": 40.9, "mean_absolute_difference_in_changes_between_members_as_percent_of_their_mean_size": 40.9}}}, {"quantity": "the barrier at the bond with the lowest top, in eV", "methods_and_checks": ["Plane-wave PAW DFT in VASP 6.6.1, at Γ, in periodic amorphous cells with no surface, which a learned potential quenched or annealed and DFT relaxed. The learned potential PET-MAD searched the bonds, and r²SCAN+rVV10 repeated a few. The other methods are single points at its structures. A molecule H–Y splits across a bond M–X, to give M–Y and X–H. It reacts, with no second one to help it, and energies have no zero-point term. A top is a path's highest saddle, and its barrier counts from the lowest minimum found before it, inside the film. A lowest value is among the few bonds that DFT repeated, and a typical one is a mean over about three near the potential's median. Energies over the free gas include the strain of making room in a cell of fixed volume, which a surface would spare, and which can outweigh the bonds' own energies in a dense film or for a large molecule. At a metal, Y usually ends among several cations, of which M is only one and needn't be the nearest, so a film's different bonds can give much the same products. In a silicate X may have no second Si, so that the reaction there cuts no bridge between two Si. These reactions missed our thin check against measurements: the lowest energies of reaction were about 1.1 eV (530%) too low, the measured ones lay between our lowest and typical ones, and one of three orders was wrong. In small molecules all four functionals put such tops about 0.2 eV (15%) under CCSD(T)'s, so their agreement doesn't bound the error. A typical value is also unsure by about 0.2 eV (11 to 27%), from the choice of bonds. In films with a metal, a harder search moved values by up to 0.4 eV (about half their size), and a large molecule's typical ones by far more."], "members": [{"member": "Si–O", "r²SCAN+rVV10": 1.08, "r²SCAN": 1.08, "rev-vdW-DF2": 1.05, "PBE0-D3(BJ)": 0.92}, {"member": "Ti–O", "note": "The path's own end is only 0.04 eV under its top, so the way on to the products' lowest form may pass higher.", "r²SCAN+rVV10": 1.03, "r²SCAN": 1.01, "rev-vdW-DF2": 0.96, "PBE0-D3(BJ)": 1.0}], "agreement": {"margin": 0.1, "all methods": {"on_each_member's_sign": {"agree": 2, "disagree": 0}, "on_each_pair's_order": {"agree": 0, "disagree": 0, "too_close_to_tell": 1}}, "r²SCAN against r²SCAN+rVV10": {"on_each_member's_sign": {"agree": 2, "disagree": 0}, "on_each_pair's_order": {"agree": 0, "disagree": 0, "too_close_to_tell": 1}, "mean_difference": -0.01, "mean_absolute_difference_as_percent_of_the_mean_size": 0.9, "mean_absolute_difference_in_changes_between_members_as_percent_of_their_mean_size": null}, "rev-vdW-DF2 against r²SCAN+rVV10": {"on_each_member's_sign": {"agree": 2, "disagree": 0}, "on_each_pair's_order": {"agree": 0, "disagree": 0, "too_close_to_tell": 1}, "mean_difference": -0.05, "mean_absolute_difference_as_percent_of_the_mean_size": 4.7, "mean_absolute_difference_in_changes_between_members_as_percent_of_their_mean_size": null}, "PBE0-D3(BJ) against r²SCAN+rVV10": {"on_each_member's_sign": {"agree": 2, "disagree": 0}, "on_each_pair's_order": {"agree": 0, "disagree": 0, "too_close_to_tell": 1}, "mean_difference": -0.095, "mean_absolute_difference_as_percent_of_the_mean_size": 9.0, "mean_absolute_difference_in_changes_between_members_as_percent_of_their_mean_size": null}}}, {"quantity": "the lowest energy of reaction, in eV", "methods_and_checks": ["Plane-wave PAW DFT in VASP 6.6.1, at Γ, in periodic amorphous cells with no surface, which a learned potential quenched or annealed and DFT relaxed. The learned potential PET-MAD searched the bonds, and r²SCAN+rVV10 repeated a few. The other methods are single points at its structures. A molecule H–Y splits across a bond M–X, to give M–Y and X–H. It reacts, with no second one to help it, and energies have no zero-point term. A top is a path's highest saddle, and its barrier counts from the lowest minimum found before it, inside the film. A lowest value is among the few bonds that DFT repeated, and a typical one is a mean over about three near the potential's median. Energies over the free gas include the strain of making room in a cell of fixed volume, which a surface would spare, and which can outweigh the bonds' own energies in a dense film or for a large molecule. At a metal, Y usually ends among several cations, of which M is only one and needn't be the nearest, so a film's different bonds can give much the same products. In a silicate X may have no second Si, so that the reaction there cuts no bridge between two Si. These reactions missed our thin check against measurements: the lowest energies of reaction were about 1.1 eV (530%) too low, the measured ones lay between our lowest and typical ones, and one of three orders was wrong. In small molecules all four functionals put such tops about 0.2 eV (15%) under CCSD(T)'s, so their agreement doesn't bound the error. A typical value is also unsure by about 0.2 eV (11 to 27%), from the choice of bonds. In films with a metal, a harder search moved values by up to 0.4 eV (about half their size), and a large molecule's typical ones by far more."], "members": [{"member": "Si–O", "note": "With the gas taken from the path's start, the film relaxes to a form 0.24 eV over its first, so energies over the bare film may be too high by as much, and the barrier off by as much.", "r²SCAN+rVV10": -0.82, "r²SCAN": -0.53, "rev-vdW-DF2": -0.55, "PBE0-D3(BJ)": -0.81}, {"member": "Ti–O", "r²SCAN+rVV10": -1.06, "r²SCAN": -0.77, "rev-vdW-DF2": -0.76, "PBE0-D3(BJ)": -1.09}], "agreement": {"margin": 0.1, "all methods": {"on_each_member's_sign": {"agree": 2, "disagree": 0}, "on_each_pair's_order": {"agree": 1, "disagree": 0}}, "r²SCAN against r²SCAN+rVV10": {"on_each_member's_sign": {"agree": 2, "disagree": 0}, "on_each_pair's_order": {"agree": 1, "disagree": 0}, "mean_difference": 0.29, "mean_absolute_difference_as_percent_of_the_mean_size": 30.9, "mean_absolute_difference_in_changes_between_members_as_percent_of_their_mean_size": 0.0}, "rev-vdW-DF2 against r²SCAN+rVV10": {"on_each_member's_sign": {"agree": 2, "disagree": 0}, "on_each_pair's_order": {"agree": 1, "disagree": 0}, "mean_difference": 0.285, "mean_absolute_difference_as_percent_of_the_mean_size": 30.3, "mean_absolute_difference_in_changes_between_members_as_percent_of_their_mean_size": 12.5}, "PBE0-D3(BJ) against r²SCAN+rVV10": {"on_each_member's_sign": {"agree": 2, "disagree": 0}, "on_each_pair's_order": {"agree": 1, "disagree": 0}, "mean_difference": -0.01, "mean_absolute_difference_as_percent_of_the_mean_size": 2.1, "mean_absolute_difference_in_changes_between_members_as_percent_of_their_mean_size": 16.7}}}, {"quantity": "a typical top over the free gas, in eV", "methods_and_checks": ["Plane-wave PAW DFT in VASP 6.6.1, at Γ, in periodic amorphous cells with no surface, which a learned potential quenched or annealed and DFT relaxed. The learned potential PET-MAD searched the bonds, and r²SCAN+rVV10 repeated a few. The other methods are single points at its structures. A molecule H–Y splits across a bond M–X, to give M–Y and X–H. It reacts, with no second one to help it, and energies have no zero-point term. A top is a path's highest saddle, and its barrier counts from the lowest minimum found before it, inside the film. A lowest value is among the few bonds that DFT repeated, and a typical one is a mean over about three near the potential's median. Energies over the free gas include the strain of making room in a cell of fixed volume, which a surface would spare, and which can outweigh the bonds' own energies in a dense film or for a large molecule. At a metal, Y usually ends among several cations, of which M is only one and needn't be the nearest, so a film's different bonds can give much the same products. In a silicate X may have no second Si, so that the reaction there cuts no bridge between two Si. These reactions missed our thin check against measurements: the lowest energies of reaction were about 1.1 eV (530%) too low, the measured ones lay between our lowest and typical ones, and one of three orders was wrong. In small molecules all four functionals put such tops about 0.2 eV (15%) under CCSD(T)'s, so their agreement doesn't bound the error. A typical value is also unsure by about 0.2 eV (11 to 27%), from the choice of bonds. In films with a metal, a harder search moved values by up to 0.4 eV (about half their size), and a large molecule's typical ones by far more."], "members": [{"member": "Si–O", "note": "It's over 3 bonds. M and X stay bonded at 2 of them. A doubt at one of them: With the gas taken from the path's start, the film relaxes to a form 0.55 eV over its first, so energies over the bare film may be too high by as much, and the barrier off by as much.", "r²SCAN+rVV10": 1.72, "r²SCAN": 2.02, "rev-vdW-DF2": 1.72, "PBE0-D3(BJ)": 1.83}, {"member": "Ti–O", "note": "It's over 3 bonds. M and X stay bonded at 2 of them. A doubt at one of them: The path's own end is only 0.10 eV under its top, so the way on to the products' lowest form may pass higher.", "r²SCAN+rVV10": 0.99, "r²SCAN": 1.26, "rev-vdW-DF2": 1.16, "PBE0-D3(BJ)": 1.02}], "agreement": {"margin": 0.1, "all methods": {"on_each_member's_sign": {"agree": 2, "disagree": 0}, "on_each_pair's_order": {"agree": 1, "disagree": 0}}, "r²SCAN against r²SCAN+rVV10": {"on_each_member's_sign": {"agree": 2, "disagree": 0}, "on_each_pair's_order": {"agree": 1, "disagree": 0}, "mean_difference": 0.285, "mean_absolute_difference_as_percent_of_the_mean_size": 21.0, "mean_absolute_difference_in_changes_between_members_as_percent_of_their_mean_size": 4.1}, "rev-vdW-DF2 against r²SCAN+rVV10": {"on_each_member's_sign": {"agree": 2, "disagree": 0}, "on_each_pair's_order": {"agree": 1, "disagree": 0}, "mean_difference": 0.085, "mean_absolute_difference_as_percent_of_the_mean_size": 6.3, "mean_absolute_difference_in_changes_between_members_as_percent_of_their_mean_size": 23.3}, "PBE0-D3(BJ) against r²SCAN+rVV10": {"on_each_member's_sign": {"agree": 2, "disagree": 0}, "on_each_pair's_order": {"agree": 1, "disagree": 0}, "mean_difference": 0.07, "mean_absolute_difference_as_percent_of_the_mean_size": 5.2, "mean_absolute_difference_in_changes_between_members_as_percent_of_their_mean_size": 11.0}}}, {"quantity": "a typical energy of reaction, in eV", "methods_and_checks": ["Plane-wave PAW DFT in VASP 6.6.1, at Γ, in periodic amorphous cells with no surface, which a learned potential quenched or annealed and DFT relaxed. The learned potential PET-MAD searched the bonds, and r²SCAN+rVV10 repeated a few. The other methods are single points at its structures. A molecule H–Y splits across a bond M–X, to give M–Y and X–H. It reacts, with no second one to help it, and energies have no zero-point term. A top is a path's highest saddle, and its barrier counts from the lowest minimum found before it, inside the film. A lowest value is among the few bonds that DFT repeated, and a typical one is a mean over about three near the potential's median. Energies over the free gas include the strain of making room in a cell of fixed volume, which a surface would spare, and which can outweigh the bonds' own energies in a dense film or for a large molecule. At a metal, Y usually ends among several cations, of which M is only one and needn't be the nearest, so a film's different bonds can give much the same products. In a silicate X may have no second Si, so that the reaction there cuts no bridge between two Si. These reactions missed our thin check against measurements: the lowest energies of reaction were about 1.1 eV (530%) too low, the measured ones lay between our lowest and typical ones, and one of three orders was wrong. In small molecules all four functionals put such tops about 0.2 eV (15%) under CCSD(T)'s, so their agreement doesn't bound the error. A typical value is also unsure by about 0.2 eV (11 to 27%), from the choice of bonds. In films with a metal, a harder search moved values by up to 0.4 eV (about half their size), and a large molecule's typical ones by far more."], "members": [{"member": "Si–O", "note": "It's over 3 bonds. M and X stay bonded at 2 of them. A doubt at one of them: With the gas taken from the path's start, the film relaxes to a form 0.55 eV over its first, so energies over the bare film may be too high by as much, and the barrier off by as much.", "r²SCAN+rVV10": 0.68, "r²SCAN": 0.98, "rev-vdW-DF2": 0.7, "PBE0-D3(BJ)": 0.76}, {"member": "Ti–O", "note": "It's over 3 bonds. M and X stay bonded at 2 of them.", "r²SCAN+rVV10": 0.31, "r²SCAN": 0.59, "rev-vdW-DF2": 0.51, "PBE0-D3(BJ)": 0.38}], "agreement": {"margin": 0.1, "all methods": {"on_each_member's_sign": {"agree": 2, "disagree": 0}, "on_each_pair's_order": {"agree": 1, "disagree": 0}}, "r²SCAN against r²SCAN+rVV10": {"on_each_member's_sign": {"agree": 2, "disagree": 0}, "on_each_pair's_order": {"agree": 1, "disagree": 0}, "mean_difference": 0.29, "mean_absolute_difference_as_percent_of_the_mean_size": 58.6, "mean_absolute_difference_in_changes_between_members_as_percent_of_their_mean_size": 5.4}, "rev-vdW-DF2 against r²SCAN+rVV10": {"on_each_member's_sign": {"agree": 2, "disagree": 0}, "on_each_pair's_order": {"agree": 1, "disagree": 0}, "mean_difference": 0.11, "mean_absolute_difference_as_percent_of_the_mean_size": 22.2, "mean_absolute_difference_in_changes_between_members_as_percent_of_their_mean_size": 48.6}, "PBE0-D3(BJ) against r²SCAN+rVV10": {"on_each_member's_sign": {"agree": 2, "disagree": 0}, "on_each_pair's_order": {"agree": 1, "disagree": 0}, "mean_difference": 0.075, "mean_absolute_difference_as_percent_of_the_mean_size": 15.2, "mean_absolute_difference_in_changes_between_members_as_percent_of_their_mean_size": 2.7}}}]}